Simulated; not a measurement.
{"formula": "Y2Ni3Ga6", "space_group": "P-62m", "property": "relaxed structure and formation energy", "method": {"name": "r²SCAN", "program": "dft", "known_error": "On alloys and other crystals with few anions or none in our tests, it missed measured formation enthalpies by 0.05 eV per atom and volumes by 1.5% on average. Its competing phases and elements may have used any of our builds. Put on one zero, their energies agreed within 0.13 meV per atom in nine of ten, but about one magnetic run in fifty ended in another state."}, "notes": ["A learned potential took the relaxation's first steps, and DFT finished it. No distortion of lower symmetry was looked for, except any that an order of spins or orbitals brings, so the crystal may be unstable against one.", "The hull is built from a list of measured and predicted phases of these elements, in the same method. Most of those were relaxed by a learned potential and then loosely by DFT, which in a few left the potential's cell as it was.", "In our tests the cohesive energies of 22 transition metals missed by 0.4 eV per atom on average, and a compound carries its elements' errors in proportion.", "The states at the Fermi level are averaged over about 0.1 eV.", "A label such as Ga1 counts that element's sites, in the structure's order.", "The formation energy is relative to hcp Y (ferromagnetic in r²SCAN, unlike the real metal; the moments lower that metal by about 40 meV per Y atom), ferromagnetic fcc Ni and α-Ga.", "Our list of phases has no other structure of this formula, so none was compared."], "structure": {"cell": {"a": 7.359, "c": 3.98}, "sites": [["Y", "2c", "1/3", "2/3", 0], ["Ni", "3g", 0.3673, 0, 0.5], ["Ga", "3f", 0.2012, 0, 0], ["Ga", "3g", 0.6909, 0, 0.5]], "relaxed_in": "r²SCAN", "before_relaxation": {"source": "a calculated one from the Alexandria database", "space_group": "P-62m", "cell": {"a": 7.405, "c": 4.052}, "sites": [["Y", "2c", "1/3", "2/3", 0], ["Ni", "3g", 0.3675, 0, 0.5], ["Ga", "3f", 0.2033, 0, 0], ["Ga", "3g", 0.6914, 0, 0.5]]}}, "values": {"formation_energy_eV_per_atom": -0.541, "energy_above_hull_meV_per_atom": 88, "cohesive_energy_eV_per_atom": 4.11, "band_gap_eV": 0.0, "states_at_fermi_level_per_eV_per_atom": 0.5, "unenhanced_sommerfeld_coefficient_mJ_per_K2_per_mol_of_atoms": 1.17, "density_g_per_cm3": 6.87, "volume_Å3_per_atom": 16.97, "magnetic_order": "none", "dimensions_of_bonding": 3, "is_polar": false, "nearest_neighbours_Å": {"Ni–Ga": 2.34, "Y–Ga": 3.06}, "neighbours": {"Y": "9 Ga (3 at 3.06 and 6 at 3.23 Å) and 6 Ni at 3.07 Å", "Ni": "5 Ga (2 at 2.34, 1 at 2.38 and 2 at 2.52 Å) and 4 Y at 3.07 Å", "Ga1": "2 Ni at 2.34 Å, 6 Ga (2 at 2.57 and 4 at 2.82 Å) and 2 Y at 3.06 Å", "Ga2": "3 Ni (1 at 2.38 and 2 at 2.52 Å), 4 Ga at 2.82 Å and 4 Y at 3.23 Å"}, "shortest_distances_of_other_pairs_Å": {"Y–Y": 3.98, "Ni–Ni": 3.98}, "lowest_mixture_of_other_formulas": [{"formula": "YNiGa2", "space_group": "Cmmm", "share_of_atoms": 0.606, "formation_energy_eV_per_atom": -0.708, "structure_is_by_analogy": true}, {"formula": "Ni2Ga3", "space_group": "P-3m1", "share_of_atoms": 0.303, "formation_energy_eV_per_atom": -0.426, "structure_is_from": "the Materials Project"}, {"formula": "YGa2", "space_group": "P6/mmm", "share_of_atoms": 0.091, "formation_energy_eV_per_atom": -0.773, "structure_is_from": "the Materials Project"}], "energy_above_that_mixture_meV_per_atom": 88}, "notes_on_the_results": {"notes": ["The YNiGa₂ in the mixture lies 14 meV per atom below a measured form, which is in space group Cmcm (COD 1523101).", "No lower state came from starting with parallel or opposed spins."]}, "run_times": {"relaxation_and_ground_state": ["The learned potential PET-OMat, first guess at the structure, which DFT may not use (11 atoms): 8 s on 4 vCPUs (AMD EPYC).", "r²SCAN single point, 10 runs (11 atoms): from 8 s (250 k-points, light settings) to 49 s (225 k-points, spin-polarised, light settings) on 4 vCPUs, summing to 3.4 min.", "r²SCAN single point, 4 runs (22 atoms, spin-polarised, light settings): from 10 s (5×5×5 k-mesh) to 36 s (180 k-points) on 16 vCPUs (AMD EPYC), summing to 1.7 min.", "r²SCAN relaxation (11 atoms, 225 k-points, 5 steps): 17 s on 4 vCPUs (AMD EPYC).", "r²SCAN single point with band energies (11 atoms, 270 k-points, bands at 128 k-points): 11 s on 16 vCPUs (AMD EPYC).", "Together these used 46 vCPU-minutes."]}}